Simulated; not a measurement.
{"material": "amorphous B₀.₅Si₀.₅O₁.₅N₀.₁₇ on GaN", "family": "amorphous insulators on GaN and silicon carbide", "design": {"channel": "GaN", "host": "Si", "guest": "B", "share": 0.5, "nitrogen": 0.1}, "what": "one periodic stack of amorphous B₀.₅Si₀.₅O₁.₅N₀.₁₇ and GaN(0001), with two interfaces", "formula": "Ga120B25H18N129O83Si25", "method": "Quenched from the melt with the learned potential PET-MAD, and partly relaxed in r²SCAN with the channel's inner planes held. The barriers use this stack's line-up, HSE06 edges for the channel, and dielectric-dependent PBE0 edges for the vibrating glass. The channel is two mirrored halves, whose backs are capped with hydrogen and face each other across a gap.", "check_against_measurements": {"summary": "Barriers for holes were compared with 18 photoemission values from three groups, mostly of simple oxides on GaN. A change of insulator within one group's values was 0.63 eV off, against 1.03 eV for predicting no change, but among the metal oxides alone it was hardly better than predicting no change. Barriers for electrons failed the same check (1.6 eV off, no better than no change), and oxynitrides, the interface's own dipole and the other properties are unchecked.", "properties": {"barrier for holes": {"bar": "missed, with an error in a change of 0.63 eV, where 0.5 was allowed and predicting no change gives 1.03", "least_change_taken_as_resolved": "0.65 eV"}}, "failed": {"barrier for electrons": "an error in a change of 1.63 eV, against a bar of 0.50 and 1.60 for predicting no change"}}, "caveats": ["The hybrid's gaps of these glasses can miss those of real films by about 2 eV either way. Silica's is 9.9 eV against a measured 8.9 (Afanas'ev and Stesmans, 2000), and MgO's barriers on GaN are 2.3 eV for holes and 0.1 for electrons, against a measured 1.2 and 2.8 (Supardan and colleagues, 2019)."], "caution": "Some of these results are doubtful; see the notes after them.", "against_photoemission": "This very pair wasn't compared. In the check's SiO₂ on GaN, the barrier for holes is within 0.1 eV of the median of 2 series of measurements (whose values span 1.2 eV). Nitrogen moves the valence edge, and this design may miss by another amount.", "quench_ps": 13.8, "barriers_ev": {"electrons": null, "holes": null}, "r2scan_gap_at_one_k_point_ev": 0.076, "largest_force_left_ev_angstrom": 0.082, "structure_from_learned_potential": {"lattice_angstrom": [[9.567, 5.524, 0.0], [-9.567, 5.524, 0.0], [0.0, 0.0, 47.753]], "sites_fractional": [["Ga", 0.0015, 0.5011, 0.5868], ["Ga", 0.1681, 0.8354, 0.5887], ["Ga", 0.9903, 0.9957, 0.5885], ["Ga", 0.1694, 0.3354, 0.5855], ["Ga", 0.3331, 0.6661, 0.5854], ["Ga", 0.3306, 0.1645, 0.5868], ["Ga", 0.5052, 0.5062, 0.5839], ["Ga", 0.6685, 0.8439, 0.5862], ["Ga", 0.5069, 0.0054, 0.588], ["Ga", 0.6685, 0.3382, 0.5878], ["Ga", 0.8352, 0.6687, 0.5868], ["Ga", 0.8403, 0.1777, 0.5864], ["N", 0.1678, 0.6706, 0.5744], ["N", 0.3372, 0.0033, 0.5754], ["N", 0.1629, 0.1635, 0.5764], ["N", 0.3346, 0.4976, 0.5725], ["N", 0.4995, 0.8359, 0.5739], ["N", 0.4954, 0.332, 0.5743], ["N", 0.6695, 0.676, 0.5735], ["N", 0.8341, 0.0073, 0.5731], ["N", 0.67, 0.1738, 0.5742], ["N", 0.8344, 0.5022, 0.5734], ["N", 0.0018, 0.8359, 0.5747], ["N", 0.0094, 0.3394, 0.5723], ["Ga", 0.1661, 0.6671, 0.5332], ["Ga", 0.334, 0.9998, 0.5334], ["Ga", 0.1656, 0.1658, 0.5332], ["Ga", 0.3331, 0.4995, 0.5319], ["Ga", 0.5004, 0.834, 0.5328], ["Ga", 0.4998, 0.3326, 0.5328], ["Ga", 0.668, 0.6688, 0.5325], ["Ga", 0.8337, 0.0013, 0.5327], ["Ga", 0.6673, 0.1678, 0.5333], ["Ga", 0.8335, 0.5, 0.533], ["Ga", 0.0004, 0.8335, 0.5335], ["Ga", 0.0008, 0.3341, 0.5322], ["N", 0.0, 0.5, 0.5198], ["N", 0.1667, 0.8333, 0.5198], ["N", 0.0, 0.0, 0.5198], ["N", 0.1667, 0.3333, 0.5198], ["N", 0.3333, 0.6667, 0.5198], ["N", 0.3333, 0.1667, 0.5198], ["N", 0.5, 0.5, 0.5198], ["N", 0.6667, 0.8333, 0.5198], ["N", 0.5, 0.0, 0.5198], ["N", 0.6667, 0.3333, 0.5198], ["N", 0.8333, 0.6667, 0.5198], ["N", 0.8333, 0.1667, 0.5198], ["Ga", 0.0, 0.5, 0.4788], ["Ga", 0.1667, 0.8333, 0.4788], ["Ga", 0.0, 0.0, 0.4788], ["Ga", 0.1667, 0.3333, 0.4788], ["Ga", 0.3333, 0.6667, 0.4788], ["Ga", 0.3333, 0.1667, 0.4788], ["Ga", 0.5, 0.5, 0.4788], ["Ga", 0.6667, 0.8333, 0.4788], ["Ga", 0.5, 0.0, 0.4788], ["Ga", 0.6667, 0.3333, 0.4788], ["Ga", 0.8333, 0.6667, 0.4788], ["Ga", 0.8333, 0.1667, 0.4788], ["N", 0.1667, 0.6667, 0.4654], ["N", 0.3333, 1.0, 0.4654], ["N", 0.1667, 0.1667, 0.4654], ["N", 0.3333, 0.5, 0.4654], ["N", 0.5, 0.8333, 0.4654], ["N", 0.5, 0.3333, 0.4654], ["N", 0.6667, 0.6667, 0.4654], ["N", 0.8333, 1.0, 0.4654], ["N", 0.6667, 0.1667, 0.4654], ["N", 0.8333, 0.5, 0.4654], ["N", 0.0, 0.8333, 0.4654], ["N", 1.0, 0.3333, 0.4654], ["Ga", 0.1667, 0.6667, 0.4244], ["Ga", 0.3333, 1.0, 0.4244], ["Ga", 0.1667, 0.1667, 0.4244], ["Ga", 0.3333, 0.5, 0.4244], ["Ga", 0.5, 0.8333, 0.4244], ["Ga", 0.5, 0.3333, 0.4244], ["Ga", 0.6667, 0.6667, 0.4244], ["Ga", 0.8333, 1.0, 0.4244], ["Ga", 0.6667, 0.1667, 0.4244], ["Ga", 0.8333, 0.5, 0.4244], ["Ga", 0.0, 0.8333, 0.4244], ["Ga", 1.0, 0.3333, 0.4244], ["N", 0.0, 0.5, 0.411], ["N", 0.1667, 0.8333, 0.411], ["N", 0.0, 0.0, 0.411], ["N", 0.1667, 0.3333, 0.411], ["N", 0.3333, 0.6667, 0.411], ["N", 0.3333, 0.1667, 0.411], ["N", 0.5, 0.5, 0.411], ["N", 0.6667, 0.8333, 0.411], ["N", 0.5, 0.0, 0.411], ["N", 0.6667, 0.3333, 0.411], ["N", 0.8333, 0.6667, 0.411], ["N", 0.8333, 0.1667, 0.411], ["Ga", 0.0, 0.5, 0.37], ["Ga", 0.1667, 0.8333, 0.37], ["Ga", 0.0, 0.0, 0.37], ["Ga", 0.1667, 0.3333, 0.37], ["Ga", 0.3333, 0.6667, 0.37], ["Ga", 0.3333, 0.1667, 0.37], ["Ga", 0.5, 0.5, 0.37], ["Ga", 0.6667, 0.8333, 0.37], ["Ga", 0.5, 0.0, 0.37], ["Ga", 0.6667, 0.3333, 0.37], ["Ga", 0.8333, 0.6667, 0.37], ["Ga", 0.8333, 0.1667, 0.37], ["N", 0.1667, 0.6667, 0.3566], ["N", 0.3333, 1.0, 0.3566], ["N", 0.1667, 0.1667, 0.3566], ["N", 0.3333, 0.5, 0.3566], ["N", 0.5, 0.8333, 0.3566], ["N", 0.5, 0.3333, 0.3566], ["N", 0.6667, 0.6667, 0.3566], ["N", 0.8333, 1.0, 0.3566], ["N", 0.6667, 0.1667, 0.3566], ["N", 0.8333, 0.5, 0.3566], ["N", 0.0, 0.8333, 0.3566], ["N", 1.0, 0.3333, 0.3566], ["H", 0.3333, 1.0, 0.3352], ["H", 0.1667, 0.1667, 0.3352], ["H", 0.3333, 0.5, 0.3352], ["H", 0.5, 0.8333, 0.3352], ["H", 0.6667, 0.6667, 0.3352], ["H", 0.6667, 0.1667, 0.3352], ["H", 0.8333, 0.5, 0.3352], ["H", 0.0, 0.8333, 0.3352], ["H", 1.0, 0.3333, 0.3352], ["Ga", 0.9999, 0.4969, 0.0021], ["Ga", 0.1639, 0.8386, 0.9977], ["Ga", 0.0009, 0.9934, 0.0001], ["Ga", 0.1654, 0.3338, 0.9994], ["Ga", 0.3343, 0.6796, 0.0032], ["Ga", 0.3351, 0.1719, 0.005], ["Ga", 0.4868, 0.4888, 0.9991], ["Ga", 0.6707, 0.8386, 0.0001], ["Ga", 0.4914, 0.9835, 0.9996], ["Ga", 0.6661, 0.3304, 0.0005], ["Ga", 0.837, 0.6585, 0.0001], ["Ga", 0.8331, 0.1615, 0.0016], ["N", 0.1642, 0.6713, 0.013], ["N", 0.3341, 0.0031, 0.0133], ["N", 0.1653, 0.1662, 0.013], ["N", 0.3299, 0.5065, 0.0131], ["N", 0.505, 0.8309, 0.0159], ["N", 0.503, 0.3345, 0.0146], ["N", 0.6637, 0.6614, 0.0089], ["N", 0.839, 0.9994, 0.0142], ["N", 0.6608, 0.1572, 0.0112], ["N", 0.8304, 0.4918, 0.0152], ["N", 0.9969, 0.8271, 0.0144], ["N", 0.9979, 0.3283, 0.0145], ["Ga", 0.1659, 0.6678, 0.0545], ["Ga", 0.3332, 0.9992, 0.0546], ["Ga", 0.1652, 0.1664, 0.0547], ["Ga", 0.3329, 0.5008, 0.0544], ["Ga", 0.5011, 0.8334, 0.0558], ["Ga", 0.5014, 0.3343, 0.0554], ["Ga", 0.6665, 0.6661, 0.0532], ["Ga", 0.8345, 0.9999, 0.0548], ["Ga", 0.6656, 0.1652, 0.0539], ["Ga", 0.8329, 0.4992, 0.0551], ["Ga", 0.0001, 0.8324, 0.0545], ["Ga", 1.0, 0.3327, 0.0549], ["N", 0.0, 0.5, 0.0678], ["N", 0.1667, 0.8333, 0.0678], ["N", 0.0, 0.0, 0.0678], ["N", 0.1667, 0.3333, 0.0678], ["N", 0.3333, 0.6667, 0.0678], ["N", 0.3333, 0.1667, 0.0678], ["N", 0.5, 0.5, 0.0678], ["N", 0.6667, 0.8333, 0.0678], ["N", 0.5, 0.0, 0.0678], ["N", 0.6667, 0.3333, 0.0678], ["N", 0.8333, 0.6667, 0.0678], ["N", 0.8333, 0.1667, 0.0678], ["Ga", 0.0, 0.5, 0.1088], ["Ga", 0.1667, 0.8333, 0.1088], ["Ga", 0.0, 0.0, 0.1088], ["Ga", 0.1667, 0.3333, 0.1088], ["Ga", 0.3333, 0.6667, 0.1088], ["Ga", 0.3333, 0.1667, 0.1088], ["Ga", 0.5, 0.5, 0.1088], ["Ga", 0.6667, 0.8333, 0.1088], ["Ga", 0.5, 0.0, 0.1088], ["Ga", 0.6667, 0.3333, 0.1088], ["Ga", 0.8333, 0.6667, 0.1088], ["Ga", 0.8333, 0.1667, 0.1088], ["N", 0.1667, 0.6667, 0.1222], ["N", 0.3333, 1.0, 0.1222], ["N", 0.1667, 0.1667, 0.1222], ["N", 0.3333, 0.5, 0.1222], ["N", 0.5, 0.8333, 0.1222], ["N", 0.5, 0.3333, 0.1222], ["N", 0.6667, 0.6667, 0.1222], ["N", 0.8333, 1.0, 0.1222], ["N", 0.6667, 0.1667, 0.1222], ["N", 0.8333, 0.5, 0.1222], ["N", 0.0, 0.8333, 0.1222], ["N", 1.0, 0.3333, 0.1222], ["Ga", 0.1667, 0.6667, 0.1632], ["Ga", 0.3333, 1.0, 0.1632], ["Ga", 0.1667, 0.1667, 0.1632], ["Ga", 0.3333, 0.5, 0.1632], ["Ga", 0.5, 0.8333, 0.1632], ["Ga", 0.5, 0.3333, 0.1632], ["Ga", 0.6667, 0.6667, 0.1632], ["Ga", 0.8333, 1.0, 0.1632], ["Ga", 0.6667, 0.1667, 0.1632], ["Ga", 0.8333, 0.5, 0.1632], ["Ga", 0.0, 0.8333, 0.1632], ["Ga", 1.0, 0.3333, 0.1632], ["N", 0.0, 0.5, 0.1766], ["N", 0.1667, 0.8333, 0.1766], ["N", 0.0, 0.0, 0.1766], ["N", 0.1667, 0.3333, 0.1766], ["N", 0.3333, 0.6667, 0.1766], ["N", 0.3333, 0.1667, 0.1766], ["N", 0.5, 0.5, 0.1766], ["N", 0.6667, 0.8333, 0.1766], ["N", 0.5, 0.0, 0.1766], ["N", 0.6667, 0.3333, 0.1766], ["N", 0.8333, 0.6667, 0.1766], ["N", 0.8333, 0.1667, 0.1766], ["Ga", 0.0, 0.5, 0.2176], ["Ga", 0.1667, 0.8333, 0.2176], ["Ga", 0.0, 0.0, 0.2176], ["Ga", 0.1667, 0.3333, 0.2176], ["Ga", 0.3333, 0.6667, 0.2176], ["Ga", 0.3333, 0.1667, 0.2176], ["Ga", 0.5, 0.5, 0.2176], ["Ga", 0.6667, 0.8333, 0.2176], ["Ga", 0.5, 0.0, 0.2176], ["Ga", 0.6667, 0.3333, 0.2176], ["Ga", 0.8333, 0.6667, 0.2176], ["Ga", 0.8333, 0.1667, 0.2176], ["N", 0.1667, 0.6667, 0.231], ["N", 0.3333, 1.0, 0.231], ["N", 0.1667, 0.1667, 0.231], ["N", 0.3333, 0.5, 0.231], ["N", 0.5, 0.8333, 0.231], ["N", 0.5, 0.3333, 0.231], ["N", 0.6667, 0.6667, 0.231], ["N", 0.8333, 1.0, 0.231], ["N", 0.6667, 0.1667, 0.231], ["N", 0.8333, 0.5, 0.231], ["N", 0.0, 0.8333, 0.231], ["N", 1.0, 0.3333, 0.231], ["H", 0.3333, 1.0, 0.2523], ["H", 0.1667, 0.1667, 0.2523], ["H", 0.3333, 0.5, 0.2523], ["H", 0.5, 0.8333, 0.2523], ["H", 0.6667, 0.6667, 0.2523], ["H", 0.6667, 0.1667, 0.2523], ["H", 0.8333, 0.5, 0.2523], ["H", 0.0, 0.8333, 0.2523], ["H", 1.0, 0.3333, 0.2523], ["B", 0.6977, 0.9566, 0.9001], ["O", 0.9306, 0.3445, 0.665], ["O", 0.8744, 0.6556, 0.8801], ["O", 0.6672, 0.9248, 0.9671], ["O", 0.7073, 0.2839, 0.6944], ["Si", 0.0025, 0.3378, 0.9484], ["N", 0.8027, 0.722, 0.703], ["O", 0.9451, 0.9648, 0.6259], ["N", 0.4576, 0.4145, 0.8268], ["O", 0.5908, 0.257, 0.7464], ["O", 0.7598, 0.0539, 0.8021], ["B", 0.7455, 0.5799, 0.6937], ["B", 0.3757, 0.9656, 0.6982], ["O", 0.7527, 0.8847, 0.771], ["O", 0.1533, 0.1777, 0.6801], ["O", 0.6773, 0.5117, 0.6704], ["O", 0.8814, 0.2193, 0.623], ["O", 0.2934, 0.7407, 0.8612], ["B", 0.3838, 0.3877, 0.8529], ["O", 0.4167, 0.047, 0.9327], ["Si", 0.3087, 0.8888, 0.944], ["O", 0.9664, 0.3307, 0.9149], ["O", 0.0022, 0.1496, 0.8571], ["O", 0.6137, 0.2647, 0.9085], ["O", 0.7262, 0.0805, 0.6683], ["O", 0.5205, 0.5239, 0.6254], ["O", 0.5908, 0.1385, 0.7866], ["Si", 0.6157, 0.5644, 0.8299], ["O", 0.7001, 0.904, 0.626], ["O", 0.2651, 0.6785, 0.6954], ["B", 0.8034, 0.6553, 0.7295], ["Si", 0.8126, 0.2296, 0.6853], ["O", 0.4896, 0.2877, 0.7878], ["O", 0.6632, 0.1651, 0.8376], ["Si", 0.7013, 0.7221, 0.7728], ["N", 0.647, 0.0373, 0.9153], ["O", 0.8136, 0.6938, 0.7561], ["O", 0.7167, 0.5046, 0.8396], ["O", 0.2862, 0.5017, 0.7418], ["O", 0.8739, 0.6221, 0.964], ["O", 0.3823, 0.8523, 0.9705], ["B", 0.8391, 0.8505, 0.6904], ["O", 0.3328, 0.4344, 0.9237], ["N", 0.0099, 0.5814, 0.7845], ["O", 0.8711, 0.3329, 0.8015], ["Si", 0.4465, 0.5696, 0.733], ["B", 0.2329, 0.7286, 0.7192], ["O", 0.8637, 0.1783, 0.9593], ["B", 0.0973, 0.6837, 0.7635], ["O", 0.4627, 0.4547, 0.7144], ["O", 0.9886, 0.8376, 0.9224], ["O", 0.1217, 0.8206, 0.7634], ["B", 0.3024, 0.8015, 0.8349], ["O", 0.4305, 0.1828, 0.8339], ["B", 0.5098, 0.185, 0.771], ["O", 0.1043, 0.4356, 0.7746], ["O", 0.3805, 0.3754, 0.9688], ["B", 0.0671, 0.6369, 0.8117], ["O", 0.1017, 0.9286, 0.6741], ["O", 0.2662, 0.1186, 0.6351], ["Si", 0.2579, 0.2408, 0.654], ["N", 0.1667, 0.64, 0.7433], ["B", 0.7903, 0.0215, 0.7767], ["O", 0.8422, 0.4789, 0.9249], ["Si", 0.0918, 0.0302, 0.6981], ["Si", 0.8579, 0.5452, 0.8553], ["O", 0.4514, 0.406, 0.8782], ["Si", 0.2092, 0.7415, 0.8884], ["O", 0.5381, 0.014, 0.6253], ["O", 0.5047, 0.8371, 0.6662], ["O", 0.597, 0.483, 0.9254], ["O", 0.8855, 0.2157, 0.713], ["O", 0.408, 0.9314, 0.8291], ["B", 0.8783, 0.2345, 0.7416], ["O", 0.3858, 0.5645, 0.6698], ["Si", 0.5725, 0.2146, 0.7147], ["B", 0.4424, 0.3559, 0.6956], ["O", 0.9943, 0.6112, 0.8364], ["O", 0.5006, 0.7101, 0.7138], ["O", 0.1423, 0.8392, 0.8812], ["Si", 0.6138, 0.9664, 0.6475], ["Si", 0.7281, 0.1838, 0.8055], ["O", 0.7953, 0.6486, 0.6241], ["B", 0.1821, 0.5213, 0.7535], ["O", 0.6507, 0.3308, 0.9624], ["N", 0.2708, 0.8723, 0.718], ["Si", 0.7493, 0.0283, 0.942], ["N", 0.1495, 0.3431, 0.9598], ["B", 0.9075, 0.5323, 0.9528], ["O", 0.0863, 0.585, 0.897], ["B", 0.0205, 0.0512, 0.8721], ["Si", 0.4789, 0.4931, 0.9067], ["Si", 0.5335, 0.0952, 0.9076], ["O", 0.9283, 0.9742, 0.7031], ["O", 0.786, 0.8472, 0.6643], ["O", 0.8497, 0.4113, 0.8723], ["O", 0.1678, 0.0365, 0.7273], ["Si", 0.496, 0.0856, 0.8432], ["O", 0.2964, 0.7908, 0.9175], ["Si", 0.9391, 0.4471, 0.9002], ["B", 0.9605, 0.419, 0.7785], ["O", 0.8577, 0.1195, 0.7567], ["B", 0.5982, 0.7327, 0.876], ["O", 0.6026, 0.6694, 0.8522], ["O", 0.5388, 0.6572, 0.9001], ["O", 0.1813, 0.8506, 0.6265], ["O", 0.8934, 0.3558, 0.7516], ["B", 0.1434, 0.2301, 0.8646], ["N", 0.1632, 0.8776, 0.9589], ["O", 0.9939, 0.4736, 0.6239], ["O", 0.6922, 0.6658, 0.804], ["O", 0.4539, 0.2436, 0.7012], ["O", 0.7623, 0.5225, 0.7183], ["O", 0.3473, 0.6275, 0.6215], ["B", 0.9344, 0.346, 0.6364], ["O", 0.3535, 0.9823, 0.6703], ["O", 0.6428, 0.3666, 0.6246], ["N", 0.9843, 0.4704, 0.9629], ["Si", 0.2222, 0.9585, 0.6514], ["O", 0.5057, 0.0471, 0.709], ["O", 0.4039, 0.3552, 0.6674], ["O", 0.9878, 0.9556, 0.9628], ["B", 0.8221, 0.9089, 0.639], ["B", 0.0465, 0.8921, 0.9481], ["O", 0.549, 0.6223, 0.7594], ["O", 0.2447, 0.3514, 0.6308], ["O", 0.2433, 0.3474, 0.8531], ["B", 0.4595, 0.2896, 0.8146], ["Si", 0.2382, 0.9555, 0.7453], ["O", 0.8058, 0.9649, 0.9172], ["Si", 0.3751, 0.5199, 0.6382], ["O", 0.9463, 0.9122, 0.8722], ["O", 0.2098, 0.7296, 0.8141], ["Si", 0.4156, 0.7051, 0.686], ["Si", 0.6662, 0.5112, 0.6369], ["O", 0.3675, 0.0658, 0.7631], ["O", 0.6483, 0.8744, 0.8771], ["Si", 0.6618, 0.3846, 0.9313], ["B", 0.2886, 0.3842, 0.95], ["O", 0.469, 0.0523, 0.8769], ["Si", 0.9885, 0.8125, 0.8896], ["O", 0.1549, 0.1375, 0.8833]]}, "structure_after_r2scan": {"lattice_angstrom": [[9.567, 5.524, 0.0], [-9.567, 5.524, 0.0], [0.0, 0.0, 47.753]], "sites_fractional": [["Ga", 0.0, 0.4981, 0.5876], ["Ga", 0.1665, 0.8331, 0.5889], ["Ga", 0.988, 0.9929, 0.5888], ["Ga", 0.1686, 0.3329, 0.5868], ["Ga", 0.3321, 0.663, 0.586], ["Ga", 0.3295, 0.1624, 0.5873], ["Ga", 0.5033, 0.5042, 0.5846], ["Ga", 0.6666, 0.8418, 0.5867], ["Ga", 0.5048, 0.0027, 0.5882], ["Ga", 0.6672, 0.3361, 0.5881], ["Ga", 0.8336, 0.6663, 0.5873], ["Ga", 0.8397, 0.1752, 0.5871], ["N", 0.1667, 0.6679, 0.5747], ["N", 0.3356, 0.0013, 0.5753], ["N", 0.1615, 0.1608, 0.5764], ["N", 0.3332, 0.4946, 0.5725], ["N", 0.4978, 0.8333, 0.5739], ["N", 0.4945, 0.3306, 0.5744], ["N", 0.6678, 0.674, 0.5738], ["N", 0.8322, 0.0049, 0.5732], ["N", 0.6691, 0.1716, 0.5744], ["N", 0.8337, 0.5004, 0.5736], ["N", 0.0002, 0.8335, 0.5747], ["N", 0.0089, 0.3373, 0.5726], ["Ga", 0.166, 0.6667, 0.5337], ["Ga", 0.3338, 0.9997, 0.5337], ["Ga", 0.1654, 0.1657, 0.5337], ["Ga", 0.3328, 0.4989, 0.5323], ["Ga", 0.5001, 0.8336, 0.5331], ["Ga", 0.4995, 0.3324, 0.5331], ["Ga", 0.6677, 0.6686, 0.5329], ["Ga", 0.8334, 0.0011, 0.5329], ["Ga", 0.6674, 0.1677, 0.5336], ["Ga", 0.8335, 0.4999, 0.5333], ["Ga", 0.0, 0.8331, 0.5338], ["Ga", 0.0012, 0.3341, 0.5326], ["N", 0.0, 0.5, 0.5198], ["N", 0.1667, 0.8333, 0.5198], ["N", 0.0, 0.0, 0.5198], ["N", 0.1667, 0.3333, 0.5198], ["N", 0.3333, 0.6667, 0.5198], ["N", 0.3333, 0.1667, 0.5198], ["N", 0.5, 0.5, 0.5198], ["N", 0.6667, 0.8333, 0.5198], ["N", 0.5, 0.0, 0.5198], ["N", 0.6667, 0.3333, 0.5198], ["N", 0.8333, 0.6667, 0.5198], ["N", 0.8333, 0.1667, 0.5198], ["Ga", 0.0, 0.5, 0.4788], ["Ga", 0.1667, 0.8333, 0.4788], ["Ga", 0.0, 0.0, 0.4788], ["Ga", 0.1667, 0.3333, 0.4788], ["Ga", 0.3333, 0.6667, 0.4788], ["Ga", 0.3333, 0.1667, 0.4788], ["Ga", 0.5, 0.5, 0.4788], ["Ga", 0.6667, 0.8333, 0.4788], ["Ga", 0.5, 0.0, 0.4788], ["Ga", 0.6667, 0.3333, 0.4788], ["Ga", 0.8333, 0.6667, 0.4788], ["Ga", 0.8333, 0.1667, 0.4788], ["N", 0.1667, 0.6667, 0.4654], ["N", 0.3333, 1.0, 0.4654], ["N", 0.1667, 0.1667, 0.4654], ["N", 0.3333, 0.5, 0.4654], ["N", 0.5, 0.8333, 0.4654], ["N", 0.5, 0.3333, 0.4654], ["N", 0.6667, 0.6667, 0.4654], ["N", 0.8333, 1.0, 0.4654], ["N", 0.6667, 0.1667, 0.4654], ["N", 0.8333, 0.5, 0.4654], ["N", 0.0, 0.8333, 0.4654], ["N", 1.0, 0.3333, 0.4654], ["Ga", 0.1667, 0.6667, 0.4244], ["Ga", 0.3333, 1.0, 0.4244], ["Ga", 0.1667, 0.1667, 0.4244], ["Ga", 0.3333, 0.5, 0.4244], ["Ga", 0.5, 0.8333, 0.4244], ["Ga", 0.5, 0.3333, 0.4244], ["Ga", 0.6667, 0.6667, 0.4244], ["Ga", 0.8333, 1.0, 0.4244], ["Ga", 0.6667, 0.1667, 0.4244], ["Ga", 0.8333, 0.5, 0.4244], ["Ga", 0.0, 0.8333, 0.4244], ["Ga", 1.0, 0.3333, 0.4244], ["N", 0.0, 0.5, 0.411], ["N", 0.1667, 0.8333, 0.411], ["N", 0.0, 0.0, 0.411], ["N", 0.1667, 0.3333, 0.411], ["N", 0.3333, 0.6667, 0.411], ["N", 0.3333, 0.1667, 0.411], ["N", 0.5, 0.5, 0.411], ["N", 0.6667, 0.8333, 0.411], ["N", 0.5, 0.0, 0.411], ["N", 0.6667, 0.3333, 0.411], ["N", 0.8333, 0.6667, 0.411], ["N", 0.8333, 0.1667, 0.411], ["Ga", 0.0, 0.5, 0.37], ["Ga", 0.1667, 0.8333, 0.37], ["Ga", 0.0, 0.0, 0.37], ["Ga", 0.1667, 0.3333, 0.37], ["Ga", 0.3333, 0.6667, 0.37], ["Ga", 0.3333, 0.1667, 0.37], ["Ga", 0.5, 0.5, 0.37], ["Ga", 0.6667, 0.8333, 0.37], ["Ga", 0.5, 0.0, 0.37], ["Ga", 0.6667, 0.3333, 0.37], ["Ga", 0.8333, 0.6667, 0.37], ["Ga", 0.8333, 0.1667, 0.37], ["N", 0.1667, 0.6667, 0.3566], ["N", 0.3333, 1.0, 0.3566], ["N", 0.1667, 0.1667, 0.3566], ["N", 0.3333, 0.5, 0.3566], ["N", 0.5, 0.8333, 0.3566], ["N", 0.5, 0.3333, 0.3566], ["N", 0.6667, 0.6667, 0.3566], ["N", 0.8333, 1.0, 0.3566], ["N", 0.6667, 0.1667, 0.3566], ["N", 0.8333, 0.5, 0.3566], ["N", 0.0, 0.8333, 0.3566], ["N", 1.0, 0.3333, 0.3566], ["H", 0.3333, 1.0, 0.3352], ["H", 0.1667, 0.1667, 0.3352], ["H", 0.3333, 0.5, 0.3352], ["H", 0.5, 0.8333, 0.3352], ["H", 0.6667, 0.6667, 0.3352], ["H", 0.6667, 0.1667, 0.3352], ["H", 0.8333, 0.5, 0.3352], ["H", 0.0, 0.8333, 0.3352], ["H", 1.0, 0.3333, 0.3352], ["Ga", 0.0002, 0.4976, 0.0019], ["Ga", 0.1641, 0.8386, 0.9975], ["Ga", 0.0019, 0.9938, 0.9998], ["Ga", 0.1655, 0.3348, 0.9993], ["Ga", 0.3352, 0.6831, 0.0017], ["Ga", 0.3362, 0.1742, 0.0033], ["Ga", 0.4874, 0.4898, 0.9989], ["Ga", 0.6714, 0.8406, 0.9997], ["Ga", 0.4922, 0.9837, 0.9993], ["Ga", 0.666, 0.3319, 0.0004], ["Ga", 0.8379, 0.6595, 0.9997], ["Ga", 0.834, 0.1625, 0.0011], ["N", 0.1645, 0.6716, 0.0131], ["N", 0.3353, 0.0047, 0.0129], ["N", 0.1663, 0.1672, 0.0129], ["N", 0.3305, 0.5088, 0.0127], ["N", 0.5062, 0.8322, 0.0159], ["N", 0.5031, 0.3356, 0.0147], ["N", 0.6647, 0.6633, 0.0088], ["N", 0.8402, 0.0007, 0.0139], ["N", 0.6619, 0.1587, 0.011], ["N", 0.8308, 0.4929, 0.0151], ["N", 0.9976, 0.8278, 0.0144], ["N", 0.9981, 0.3291, 0.0145], ["Ga", 0.1662, 0.6679, 0.0543], ["Ga", 0.3333, 0.9999, 0.0542], ["Ga", 0.1656, 0.1665, 0.0544], ["Ga", 0.3329, 0.5016, 0.054], ["Ga", 0.5009, 0.8332, 0.0556], ["Ga", 0.5011, 0.334, 0.0552], ["Ga", 0.6665, 0.6663, 0.053], ["Ga", 0.8347, 0.0001, 0.0545], ["Ga", 0.6656, 0.1653, 0.0536], ["Ga", 0.833, 0.4993, 0.055], ["Ga", 0.0001, 0.8325, 0.0544], ["Ga", 0.9999, 0.3328, 0.0548], ["N", 0.0, 0.5, 0.0678], ["N", 0.1667, 0.8333, 0.0678], ["N", 0.0, 0.0, 0.0678], ["N", 0.1667, 0.3333, 0.0678], ["N", 0.3333, 0.6667, 0.0678], ["N", 0.3333, 0.1667, 0.0678], ["N", 0.5, 0.5, 0.0678], ["N", 0.6667, 0.8333, 0.0678], ["N", 0.5, 0.0, 0.0678], ["N", 0.6667, 0.3333, 0.0678], ["N", 0.8333, 0.6667, 0.0678], ["N", 0.8333, 0.1667, 0.0678], ["Ga", 0.0, 0.5, 0.1088], ["Ga", 0.1667, 0.8333, 0.1088], ["Ga", 0.0, 0.0, 0.1088], ["Ga", 0.1667, 0.3333, 0.1088], ["Ga", 0.3333, 0.6667, 0.1088], ["Ga", 0.3333, 0.1667, 0.1088], ["Ga", 0.5, 0.5, 0.1088], ["Ga", 0.6667, 0.8333, 0.1088], ["Ga", 0.5, 0.0, 0.1088], ["Ga", 0.6667, 0.3333, 0.1088], ["Ga", 0.8333, 0.6667, 0.1088], ["Ga", 0.8333, 0.1667, 0.1088], ["N", 0.1667, 0.6667, 0.1222], ["N", 0.3333, 1.0, 0.1222], ["N", 0.1667, 0.1667, 0.1222], ["N", 0.3333, 0.5, 0.1222], ["N", 0.5, 0.8333, 0.1222], ["N", 0.5, 0.3333, 0.1222], ["N", 0.6667, 0.6667, 0.1222], ["N", 0.8333, 1.0, 0.1222], ["N", 0.6667, 0.1667, 0.1222], ["N", 0.8333, 0.5, 0.1222], ["N", 0.0, 0.8333, 0.1222], ["N", 1.0, 0.3333, 0.1222], ["Ga", 0.1667, 0.6667, 0.1632], ["Ga", 0.3333, 1.0, 0.1632], ["Ga", 0.1667, 0.1667, 0.1632], ["Ga", 0.3333, 0.5, 0.1632], ["Ga", 0.5, 0.8333, 0.1632], ["Ga", 0.5, 0.3333, 0.1632], ["Ga", 0.6667, 0.6667, 0.1632], ["Ga", 0.8333, 1.0, 0.1632], ["Ga", 0.6667, 0.1667, 0.1632], ["Ga", 0.8333, 0.5, 0.1632], ["Ga", 0.0, 0.8333, 0.1632], ["Ga", 1.0, 0.3333, 0.1632], ["N", 0.0, 0.5, 0.1766], ["N", 0.1667, 0.8333, 0.1766], ["N", 0.0, 0.0, 0.1766], ["N", 0.1667, 0.3333, 0.1766], ["N", 0.3333, 0.6667, 0.1766], ["N", 0.3333, 0.1667, 0.1766], ["N", 0.5, 0.5, 0.1766], ["N", 0.6667, 0.8333, 0.1766], ["N", 0.5, 0.0, 0.1766], ["N", 0.6667, 0.3333, 0.1766], ["N", 0.8333, 0.6667, 0.1766], ["N", 0.8333, 0.1667, 0.1766], ["Ga", 0.0, 0.5, 0.2176], ["Ga", 0.1667, 0.8333, 0.2176], ["Ga", 0.0, 0.0, 0.2176], ["Ga", 0.1667, 0.3333, 0.2176], ["Ga", 0.3333, 0.6667, 0.2176], ["Ga", 0.3333, 0.1667, 0.2176], ["Ga", 0.5, 0.5, 0.2176], ["Ga", 0.6667, 0.8333, 0.2176], ["Ga", 0.5, 0.0, 0.2176], ["Ga", 0.6667, 0.3333, 0.2176], ["Ga", 0.8333, 0.6667, 0.2176], ["Ga", 0.8333, 0.1667, 0.2176], ["N", 0.1667, 0.6667, 0.231], ["N", 0.3333, 1.0, 0.231], ["N", 0.1667, 0.1667, 0.231], ["N", 0.3333, 0.5, 0.231], ["N", 0.5, 0.8333, 0.231], ["N", 0.5, 0.3333, 0.231], ["N", 0.6667, 0.6667, 0.231], ["N", 0.8333, 1.0, 0.231], ["N", 0.6667, 0.1667, 0.231], ["N", 0.8333, 0.5, 0.231], ["N", 0.0, 0.8333, 0.231], ["N", 1.0, 0.3333, 0.231], ["H", 0.3333, 1.0, 0.2523], ["H", 0.1667, 0.1667, 0.2523], ["H", 0.3333, 0.5, 0.2523], ["H", 0.5, 0.8333, 0.2523], ["H", 0.6667, 0.6667, 0.2523], ["H", 0.6667, 0.1667, 0.2523], ["H", 0.8333, 0.5, 0.2523], ["H", 0.0, 0.8333, 0.2523], ["H", 1.0, 0.3333, 0.2523], ["B", 0.7047, 0.9634, 0.8995], ["O", 0.918, 0.3371, 0.6657], ["O", 0.8754, 0.6532, 0.8804], ["O", 0.6673, 0.93, 0.967], ["O", 0.692, 0.2773, 0.6939], ["Si", 0.0035, 0.3401, 0.948], ["N", 0.7937, 0.7171, 0.7032], ["O", 0.9378, 0.9582, 0.6258], ["N", 0.456, 0.4171, 0.8274], ["O", 0.5789, 0.2537, 0.7465], ["O", 0.7455, 0.0455, 0.802], ["B", 0.7399, 0.5755, 0.694], ["B", 0.3658, 0.9572, 0.699], ["O", 0.7532, 0.8816, 0.7713], ["O", 0.146, 0.1712, 0.68], ["O", 0.6688, 0.5072, 0.6708], ["O", 0.8822, 0.2138, 0.6235], ["O", 0.2926, 0.7368, 0.861], ["B", 0.3789, 0.3912, 0.853], ["O", 0.4225, 0.0428, 0.9343], ["Si", 0.309, 0.8837, 0.9439], ["O", 0.9645, 0.3301, 0.9149], ["O", 0.9968, 0.1462, 0.8575], ["O", 0.6087, 0.2647, 0.9091], ["O", 0.7147, 0.075, 0.6683], ["O", 0.5171, 0.5177, 0.6257], ["O", 0.5824, 0.1382, 0.7871], ["Si", 0.6154, 0.5647, 0.83], ["O", 0.6937, 0.9008, 0.6261], ["O", 0.2545, 0.6719, 0.6955], ["B", 0.8004, 0.6511, 0.7293], ["Si", 0.7981, 0.2228, 0.686], ["O", 0.478, 0.2845, 0.7881], ["O", 0.6555, 0.16, 0.838], ["Si", 0.7016, 0.7192, 0.7726], ["N", 0.6533, 0.0444, 0.9147], ["O", 0.8127, 0.6896, 0.7559], ["O", 0.7145, 0.5028, 0.8402], ["O", 0.2832, 0.4985, 0.7434], ["O", 0.8753, 0.6244, 0.9638], ["O", 0.3783, 0.842, 0.9709], ["B", 0.8303, 0.8452, 0.6906], ["O", 0.3414, 0.4557, 0.9254], ["N", 0.0032, 0.5758, 0.7851], ["O", 0.8639, 0.3264, 0.8022], ["Si", 0.4415, 0.5661, 0.7335], ["B", 0.223, 0.7212, 0.7198], ["O", 0.8662, 0.1804, 0.9595], ["B", 0.0903, 0.6775, 0.7639], ["O", 0.455, 0.4514, 0.7141], ["O", 0.9897, 0.8367, 0.9222], ["O", 0.1132, 0.8136, 0.7638], ["B", 0.298, 0.7986, 0.8348], ["O", 0.4264, 0.1854, 0.8349], ["B", 0.5, 0.1831, 0.7715], ["O", 0.0958, 0.4286, 0.775], ["O", 0.3792, 0.373, 0.969], ["B", 0.0644, 0.6321, 0.812], ["O", 0.0934, 0.9228, 0.6741], ["O", 0.2614, 0.1115, 0.6355], ["Si", 0.2509, 0.2328, 0.6541], ["N", 0.1592, 0.6331, 0.7439], ["B", 0.7852, 0.0166, 0.7771], ["O", 0.8402, 0.4781, 0.925], ["Si", 0.0836, 0.0237, 0.6984], ["Si", 0.8561, 0.5427, 0.8553], ["O", 0.4427, 0.4139, 0.8788], ["Si", 0.2093, 0.7394, 0.8881], ["O", 0.5287, 0.0067, 0.6255], ["O", 0.4946, 0.8263, 0.6658], ["O", 0.5975, 0.4876, 0.9249], ["O", 0.8663, 0.2047, 0.7137], ["O", 0.3972, 0.9317, 0.8297], ["B", 0.8682, 0.2283, 0.7424], ["O", 0.3724, 0.5557, 0.6703], ["Si", 0.5598, 0.2087, 0.715], ["B", 0.4333, 0.3514, 0.6957], ["O", 0.9942, 0.608, 0.837], ["O", 0.4919, 0.7048, 0.7138], ["O", 0.1436, 0.8383, 0.8812], ["Si", 0.6033, 0.9587, 0.648], ["Si", 0.719, 0.1786, 0.8057], ["O", 0.7922, 0.643, 0.6243], ["B", 0.176, 0.5159, 0.7543], ["O", 0.6484, 0.3368, 0.9626], ["N", 0.2614, 0.8648, 0.7187], ["Si", 0.7513, 0.0317, 0.9415], ["N", 0.1506, 0.3455, 0.9596], ["B", 0.9066, 0.5329, 0.9525], ["O", 0.0856, 0.5842, 0.8975], ["B", 0.0198, 0.0492, 0.8717], ["Si", 0.4817, 0.5049, 0.9067], ["Si", 0.5334, 0.0955, 0.9077], ["O", 0.9205, 0.9699, 0.7027], ["O", 0.7788, 0.843, 0.6642], ["O", 0.8465, 0.4084, 0.8725], ["O", 0.1589, 0.0291, 0.7274], ["Si", 0.4891, 0.0854, 0.8436], ["O", 0.2981, 0.7888, 0.9172], ["Si", 0.9378, 0.4468, 0.9001], ["B", 0.9522, 0.4119, 0.779], ["O", 0.8558, 0.1164, 0.7575], ["B", 0.607, 0.7412, 0.8756], ["O", 0.6102, 0.674, 0.8525], ["O", 0.5476, 0.6695, 0.9002], ["O", 0.1744, 0.8445, 0.6266], ["O", 0.884, 0.3498, 0.7522], ["B", 0.1395, 0.2274, 0.8638], ["N", 0.1643, 0.8753, 0.9587], ["O", 0.9888, 0.4673, 0.6245], ["O", 0.6916, 0.6619, 0.8037], ["O", 0.4404, 0.2365, 0.7011], ["O", 0.7624, 0.5191, 0.718], ["O", 0.3451, 0.6184, 0.6215], ["B", 0.9287, 0.3396, 0.6373], ["O", 0.3448, 0.9703, 0.6707], ["O", 0.6405, 0.3619, 0.6248], ["N", 0.9834, 0.4712, 0.9628], ["Si", 0.2151, 0.9501, 0.652], ["O", 0.4951, 0.0417, 0.7095], ["O", 0.3958, 0.3517, 0.6671], ["O", 0.99, 0.9547, 0.9627], ["B", 0.8151, 0.9045, 0.6392], ["B", 0.0479, 0.8902, 0.9477], ["O", 0.5498, 0.6203, 0.7588], ["O", 0.2397, 0.3433, 0.6302], ["O", 0.2372, 0.3452, 0.8522], ["B", 0.4532, 0.29, 0.8151], ["Si", 0.2296, 0.9493, 0.7459], ["O", 0.8108, 0.9697, 0.9173], ["Si", 0.3709, 0.5111, 0.6391], ["O", 0.9468, 0.9097, 0.8719], ["O", 0.2068, 0.7241, 0.814], ["Si", 0.4042, 0.6972, 0.6864], ["Si", 0.6635, 0.506, 0.6375], ["O", 0.3578, 0.061, 0.7637], ["O", 0.6581, 0.8833, 0.8764], ["Si", 0.6597, 0.3875, 0.9311], ["B", 0.2911, 0.3907, 0.9503], ["O", 0.4637, 0.0507, 0.8776], ["Si", 0.9895, 0.8108, 0.8893], ["O", 0.1555, 0.1361, 0.8822]]}, "definitions": "The barrier for holes is the channel's valence edge less the insulator's, and that for electrons is the insulator's conduction edge less the channel's. By our own rule, the glass's valence edge passes over one filled level for every 20 anions, which in oxides usually puts it 0.2 to 0.7 eV under the highest, and with nitrogen can put it further. Its conduction edge passes over up to as many empty levels that are spread over fewer than ten atoms.", "notes_on_the_results": {"known_limit": "Against 12 measured cases on GaN and SiC, ten of this method's conduction edges were within about 0.8 eV, as often high as low. MgO's was about 3 eV too low, and that of an oxide of Al and Ti 1.5 eV too high. So a change in the barrier for electrons between insulators was no better than predicting none. ", "why_null": "Most of this design's stacks have no gap, so charge can cross their interfaces and pin the line-up. The mean barriers are left null, as are those of each stack with no gap."}, "run_times": ["r²SCAN and HSE06 on the channel's crystal (4 atoms): 11 s on 16 vCPUs (Intel Xeon).", "melt, quench and vibrations of the glass with PET-MAD, 6 runs (128 atoms): 2,780 to 3,045 s each on 4 vCPUs (AMD EPYC).", "r²SCAN relaxation of the glass in the DFT code, 6 runs (128 atoms): 94 to 428 s each on 16 vCPUs (AMD EPYC, Intel Xeon).", "levels of the glass in the DFT code, once with HSE06 and twice with dielectric-dependent PBE0, 6 runs (128 atoms): 265 to 539 s each on 16 vCPUs (AMD EPYC, Intel Xeon).", "melt and quench of the insulator on the channel with PET-MAD, 10 runs (310 atoms): 1,288 to 3,826 s each on 16 vCPUs (AMD EPYC).", "r²SCAN relaxation of the stack in the DFT code, 10 runs (400 atoms): 438 to 1,056 s each on 16 vCPUs (AMD EPYC, Intel Xeon)."]}